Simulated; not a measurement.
{"formula": "CrTi3S6", "space_group": "R-3", "property": "orbital make-up of the electronic states", "method": {"name": "r²SCAN, with Löwdin's projections of the states", "program": "our DFT code", "known_error": "In our tests on 61 crystals, our DFT code and VASP agreed within 0.05 eV on a centre and 1 point on a share nine times in ten, but another choice of orbitals often changes a share by 10 to 60% of itself, and typically moves a centre by 0.1 eV, or by 0.3 for an early metal's d and 0.7 for a metal's p."}, "notes": ["Our DFT code projects the states on free atoms' orbitals, made orthogonal by Löwdin's method, and our own script averages over energy, so counts and shares are approximate.", "A shell's centre is the mean energy of the middle 80% of its filled states, over all its element's atoms, and its marks are the means around their 10% and 90% points. Its count includes its share of the bonds, so a formally empty shell has one too.", "Energies are from the Fermi level, and states are counted down to −17 eV. A shell may have gaps between its marks, so its centre is a mean and needn't be a level. Weight in a distant band can pull a mark far out, and the centre too.", "Densities of states are of both spins, and are converged to about 5%, except beside narrow peaks and in dips. Those at the Fermi level are averaged over about 0.1 eV, so beside a steep edge they take in its tail.", "The rest of the states lies in shells that aren't named, such as most elements' outer s, or in no orbital, as between the atoms. Most metals' empty p shells aren't projected on, so their neighbours' counts and shares take in part of that weight.", "The remaining notes are on the crystal's structure and ground state.", "Without a U, r²SCAN can turn an insulating sulfide or selenide with moments into a metal, as r²SCAN did GaV₄S₈ in our tests, though most such metals had no gap in HSE06 either.", "r²SCAN can give a metal moments that are too large, or that the real one lacks, and can choose the wrong order."], "structure": {"cell": {"a": 5.916, "c": 17.529}, "sites": [["Cr", "3a", 0, 0, 0], ["Ti", "3b", 0, 0, 0.5], ["Ti", "6c", 0, 0, 0.172], ["S", "18f", 0.0029, 0.34, 0.751]], "relaxed_in": "r²SCAN", "starting_structure": "a calculated one from the Alexandria database"}, "values": {"filled_shells": {"Cr 3d": {"electrons_per_atom": 4.8, "centre_eV": -2.7, "lower_mark_eV": -5.9, "upper_mark_eV": -0.7}, "Ti 3d": {"electrons_per_atom": 2.8, "centre_eV": -3.26, "lower_mark_eV": null, "upper_mark_eV": -0.2}, "S 3p": {"electrons_per_atom": 4.6, "centre_eV": -4.07, "lower_mark_eV": -5.9, "upper_mark_eV": -2.2}}, "states_at_the_fermi_level_per_eV_per_atom": 0.42, "mean_states_per_eV_per_atom_in_ranges_from_the_fermi_level": {"−1.5 to 0 eV": 0.28, "−0.3 to 0 eV": 0.55, "0 to 0.3 eV": 0.44, "0 to 1.5 eV": 0.82}, "shares_at_the_fermi_level_percent": {"Ti 3d": 69, "S 3p": 13, "Cr 3d": 12, "the rest": 5}, "states_at_the_fermi_level_per_eV_per_atom_of_its_element": {"Cr 3d": 0.51, "Ti 3d": 0.98, "S 3p": 0.095}}, "ground_state": {"method": "r²SCAN", "program": "our DFT code", "energy_above_hull_meV_per_atom": 2, "magnetic_order": "antiferromagnetic"}, "notes_on_the_results": {"notes": ["Part of Ti 3d lies far down, among the s bands, which pull its lower mark down to −8.2 eV, so that isn't given as a value.", "Within 1.5 eV of the Fermi level the density of states, per eV and atom and averaged over about 0.1 eV, is highest (1.27) at +1.20 eV. Unaveraged, it is under 0.002, as in a gap or a very light band, from about −1.02 to −0.77 eV."]}, "run_times": {"this_property": ["Our DFT code, r²SCAN single point with density of states (20 atoms, 7×7×7 k-mesh, 13×13×13 k-mesh for the density of states, spin-polarised): 3.2 min on 16 vCPUs (AMD EPYC)."]}}